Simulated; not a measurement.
{"formula": "Dy3CuGeSe7", "space_group": "P6_3", "property": "point defect", "of": {"defect": "Dy on Ge's site"}, "method": {"name": "r²SCAN supercell at one k-point, searched from several starting structures in PBEsol, corrected for its size, and set against HSE06's band edges, with the 4f electrons of Dy held in the core, as many as Dy³⁺ has", "program": "VASP 6.6.1, with our DFT code for the band edges and the permittivity, and pydefect 0.10.1 for the correction", "known_error": "This sort of defect wasn't checked systematically, but donors' levels deeper than 0.1 eV were 0.4 eV from measured ones on average, and anion vacancies' 0.6 eV; any level at which the 4f shell of Dy gains or loses an electron is missing, and so is any charge that needs one; formation energies were 0.5 eV off for Schottky and Frenkel pairs, nearly all in halides, and a like calculation of neutral oxygen vacancies was 0.8 eV off."}, "notes": ["Charges from +1 to −1 were calculated, in a supercell of 48 atoms whose images lie 10.2 Å apart. There, at one mean-value k-point, away from Γ, VASP relaxed eight defect structures with PBEsol, and then, with r²SCAN, the best at each charge that the defect held. A relaxation stops, often at its first step in the second functional, once it is predicted to gain under 4 meV more in the first or 8 meV in the second, and that gain is counted. One that runs out of steps may have up to 50 meV left. The size correction (after Kumagai and Oba) uses a static permittivity of 16.3 to 16.6 by axis.", "Aligned by the mean electrostatic potential, HSE06's valence-band top lies 0.38 eV below r²SCAN's, and its conduction-band bottom 0.18 eV above r²SCAN's, whose gap is 1.48 eV with the supercell's settings. The 4f electrons of Dy are held in the core, so any band edge, level or trapping that they would bring is left out. Unless it is said below, a deep level stays put while those edges move, so its depth changes by that edge's shift.", "Only the nearest neighbours are listed, so longer bonds may be left out.", "The remaining notes are on the crystal's structure and ground state.", "Dy is calculated as trivalent, with its 4f electrons held in the core, so their moment and levels are left out. Its PAW file is pslibrary's, regenerated with an added f projector that was set by agreement with VASP.", "r²SCAN puts Cu's and Ag's filled d levels too high, so such a compound's gap is typically 0.6 to 1.1 eV too narrow, and can close."], "structure": {"cell": {"a": 10.234, "c": 6.168}, "sites": [["Dy", "6c", 0.1411, 0.3574, 0], ["Cu", "2a", 0, 0, 0.4271], ["Ge", "2b", "1/3", "2/3", 0.5832], ["Se", "2b", "1/3", "2/3", 0.2031], ["Se", "6c", 0.0931, 0.5719, 0.746], ["Se", "6c", 0.107, 0.262, 0.4485]], "relaxed_in": "r²SCAN", "starting_structure": "a measured one from the Crystallography Open Database"}, "values": {"host_band_gap_eV": 2.04, "stable_charges": [0, -1], "transition_levels": [{"charges": "0/-1", "above_valence_band_eV": 0.04, "below_conduction_band_eV": 2.0, "kind": "shallow acceptor"}], "formation_energy_with_fermi_level_at_valence_band_top_eV": {"0": 3.1, "-1": 3.14}, "formation_energy_with_fermi_level_in_mid_gap_eV": 2.13, "growth_for_these_energies": {"favours_the_defect": "most", "chemical_potentials_from_elements_at_0_K_eV": {"Dy": -4.79, "Ge": 0.0}, "in_equilibrium_with": ["the phases into which the crystal would decompose, in its place", "elemental Ge", "solid Dy₂Se₃ (structure by analogy)", "solid GeSe₂ from the Materials Project"]}}, "ground_state": {"method": "r²SCAN", "program": "our DFT code", "energy_above_hull_meV_per_atom": 7, "magnetic_order_without_4f_moments": "none"}, "notes_on_the_results": {"notes": ["The level (0/−1) is shallow: no deeper state of its hole was found by a search that began in PBEsol, and a hydrogen-like model with a calculated band mass of 0.77 free-electron masses binds it by roughly 0.039 eV.", "At a charge of −1, it has 4 Se at 2.62 to 2.67 Å, where Ge had 4 Se at 2.36 Å.", "These energies put the crystal 7 meV per atom above its competing phases of other formulas, which is within the functional's error, so it is taken as level with them, which narrows the chemical potentials' range or fixes them."]}, "run_times": {"this_property": ["Our DFT code, r²SCAN single point (24 atoms, 36 k-points): 47 s on 4 vCPUs (AMD EPYC).", "Our DFT code, HSE06 single point with band energies (24 atoms, 45 k-points, bands at 2 k-points): 5.0 min on 32 vCPUs (AMD EPYC).", "Our DFT code, r²SCAN single point with band energies (24 atoms, 45 k-points, bands at 4 k-points): 56 s on 4 vCPUs (AMD EPYC).", "Our DFT code, r²SCAN DFPT Γ-point phonons, permittivity and Born charges with their ground state (24 atoms, 45 k-points, 288-point k-mesh for the field's response in a reduced basis): 59 min on 16 vCPUs (AMD EPYC).", "pydefect, finite-size charge corrections, 12 runs: 2 to 3 s each on 4 vCPUs (AMD EPYC), summing to 29 s.", "Its runs, timed or not, include those on the perfect crystal, and any on an element, but not those behind its hull of competing phases."]}}